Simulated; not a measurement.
{"formula": "La2Au3Al4Sn", "space_group": "P-4m2", "property": "relaxed structure and formation energy", "method": {"name": "r²SCAN", "program": "our DFT code", "known_error": "On alloys and other crystals with few anions or none in our tests, it missed measured formation enthalpies by 0.05 eV per atom and volumes by 1.5% on average. Its competing phases and elements may have used any of our builds. Put on one zero, their energies agreed within 0.13 meV per atom in nine of ten, but about one magnetic run in fifty ended in another state."}, "notes": ["A learned potential took the relaxation's first steps, and DFT finished it. No distortion of lower symmetry was looked for, except any that an order of spins or orbitals brings, so the crystal may be unstable against one.", "The values with spin–orbit coupling rest on a further run, with no atom moved. All the others leave it out. In our tests on six compounds, our DFT code and VASP differed by 0.01 eV per atom on average in the coupling's effect on the formation energy.", "The hull is built from a list of measured and predicted phases of these elements, in the same method. Most of those were relaxed by a learned potential and then loosely by DFT, which in a few left the potential's cell as it was.", "In our tests the cohesive energies of 22 transition metals missed by 0.4 eV per atom on average, and a compound carries its elements' errors in proportion.", "The states at the Fermi level are averaged over about 0.1 eV.", "A label such as Au1 counts that element's sites, in the structure's order.", "The formation energy is relative to double hcp La, fcc Au, fcc Al and grey Sn.", "Our list of phases has no other structure of this formula, so none was compared.", "r²SCAN puts grey tin, the reference for Sn, about 0.1 eV per atom too far below white tin, the metal (against the real difference in Mehl et al., arXiv:2010.07168). So a metal's formation energy can be about 0.1 eV too high for each Sn atom, as our fit to measured intermetallics also finds, with a wide scatter. That changes its energy above the hull only where elemental Sn is a competing phase."], "structure": {"cell": {"a": 4.469, "c": 10.702}, "sites": [["La", "2g", 0, 0.5, 0.2563], ["Au", "1a", 0, 0, 0], ["Au", "2g", 0, 0.5, 0.6229], ["Al", "1c", 0.5, 0.5, 0.5], ["Al", "1d", 0, 0, 0.5], ["Al", "2g", 0, 0.5, 0.8543], ["Sn", "1b", 0.5, 0.5, 0]], "relaxed_in": "r²SCAN", "before_relaxation": {"source": "a calculated one from the Alexandria database", "space_group": "P-4m2", "cell": {"a": 4.463, "c": 10.881}, "sites": [["La", "2g", 0, 0.5, 0.2561], ["Au", "1a", 0, 0, 0], ["Au", "2g", 0, 0.5, 0.6239], ["Al", "1c", 0.5, 0.5, 0.5], ["Al", "1d", 0, 0, 0.5], ["Al", "2g", 0, 0.5, 0.8528], ["Sn", "1b", 0.5, 0.5, 0]]}}, "values": {"formation_energy_eV_per_atom": -0.766, "energy_above_hull_meV_per_atom": 11, "cohesive_energy_eV_per_atom": 4.34, "band_gap_eV": 0.0, "states_at_fermi_level_per_eV_per_atom": 0.34, "unenhanced_sommerfeld_coefficient_mJ_per_K2_per_mol_of_atoms": 0.79, "density_g_per_cm3": 8.51, "volume_Å3_per_atom": 21.38, "magnetic_order": "none", "formation_energy_with_spin_orbit_eV_per_atom": -0.793, "band_gap_with_spin_orbit_eV": 0.0, "states_at_fermi_level_with_spin_orbit_per_eV_per_atom": 0.36, "dimensions_of_bonding": 3, "is_polar": false, "nearest_neighbours_Å": {"Au–Al": 2.48, "Al–Sn": 2.72, "La–Al": 3.37}, "neighbours": {"La": "8 Al (4 at 3.37 and 4 at 3.43 Å), 6 Au (4 at 3.41 and 2 at 3.54 Å) and 2 Sn at 3.54 Å", "Au1": "4 Al at 2.72 Å, 4 Sn at 3.16 Å and 4 La at 3.54 Å [distorted cuboctahedron]", "Au2": "5 Al (1 at 2.48 and 4 at 2.59 Å) and 4 La at 3.41 Å", "Al1 and Al2": "4 Au at 2.59 Å, 4 Al at 3.16 Å and 4 La at 3.43 Å", "Al3": "3 Au (1 at 2.48 and 2 at 2.72 Å), 2 Sn at 2.72 Å and 4 La at 3.37 Å", "Sn": "4 Al at 2.72 Å, 4 Au at 3.16 Å and 4 La at 3.54 Å [distorted cuboctahedron]"}, "lowest_mixture_of_other_formulas": [{"formula": "La4Au9Al13", "space_group": "P-6m2", "share_of_atoms": 0.765, "formation_energy_eV_per_atom": -0.749, "structure_is_by_analogy": true}, {"formula": "La2Sn3", "space_group": "P-1", "share_of_atoms": 0.118, "formation_energy_eV_per_atom": -0.837, "structure_is_from": "the Materials Project"}, {"formula": "LaAuSn", "space_group": "P6_3mc", "share_of_atoms": 0.088, "formation_energy_eV_per_atom": -0.956, "structure_is_from": "the Materials Project"}, {"formula": "LaAuAl3", "space_group": "I4mm", "share_of_atoms": 0.029, "formation_energy_eV_per_atom": -0.721, "structure_is_from": "the Materials Project"}], "energy_above_that_mixture_meV_per_atom": 11}, "notes_on_the_results": {"notes": ["No lower state came from starting with parallel spins."]}, "run_times": {"relaxation_and_ground_state": ["The learned potential PET-MAD, first guess at the structure, which DFT may not use (10 atoms): 19 s on 4 vCPUs (AMD EPYC).", "Our DFT code, r²SCAN single point, 5 runs (10 atoms): from 12 s (144 k-points, light settings) to 22 s (144 k-points, spin-polarised, light settings) on 4 vCPUs (AMD EPYC), summing to 92 s.", "Our DFT code, r²SCAN relaxation, 2 runs (10 atoms, 5 steps): 13 s (196 k-points) and 13 s (384 k-points) on 16 vCPUs (AMD EPYC).", "Our DFT code, r²SCAN single point with band energies (10 atoms, 200 k-points, bands at 121 k-points): 15 s on 16 vCPUs (AMD EPYC).", "Our DFT code, r²SCAN single point with density of states (10 atoms, 147 k-points, 1,176-point k-mesh for the density of states): 10 s on 16 vCPUs (AMD EPYC).", "Our DFT code, r²SCAN+SOC single point with density of states (10 atoms, 147 k-points, 1,176-point k-mesh for the density of states): 32 s on 16 vCPUs (AMD EPYC).", "Together these used 30 vCPU-minutes."]}}